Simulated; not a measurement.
{"formula": "Pr3Si2O7Cl3", "space_group": "P2_1", "property": "infrared spectrum", "method": {"name": "r²SCAN, from the harmonic vibrations at Γ and the Born charges", "program": "our DFT code", "known_error": "In our tests of r²SCAN on 200 measured infrared and Raman lines of 41 crystals, half of the frequencies were within 1.6% and nine in ten within 7%, soft ones worst, but no intensity was compared with a measurement; none of those tests used our PAW files with 4f in the core."}, "notes": ["By symmetry, the optical modes are 44A + 43B, seen in both Raman and infrared spectra.", "Only a few kinds of bond are examined in naming a mode's motion, so it may also stretch others.", "The lines are at their harmonic, transverse frequencies. Stability away from Γ wasn't calculated. Intensities are areas, averaged over directions and for a mole of the formula as it's written. A relative one has the largest as 100. Brackets give the direction of the field that is absorbed. Only the main shares of the kinetic energy are given.", "The remaining notes are on the crystal's structure and ground state.", "Pr is calculated as trivalent, with its 4f electrons held in the core, so their moment and levels are left out. Its PAW file is pslibrary's, regenerated with an added f projector that was set by agreement with VASP.", "Pr's filled 4f level can really lie above the anions' bands, and narrow the gap greatly.", "The gap in r²SCAN is usually too narrow, unless a real 4f level lies inside it."], "structure": {"cell": {"a": 5.329, "b": 12.132, "c": 7.968, "beta": 110.73}, "sites": [["Pr", "2a", 0.1115, 0, 0.0802], ["Pr", "2a", 0.1755, 0.4775, 0.4697], ["Pr", "2a", 0.3562, 0.7539, 0.7977], ["Si", "2a", 0.2208, 0.1629, 0.4351], ["Si", "2a", 0.4303, 0.0507, 0.8166], ["O", "2a", 0.0445, 0.5943, 0.6925], ["O", "2a", 0.129, 0.289, 0.4026], ["O", "2a", 0.2238, 0.9479, 0.8035], ["O", "2a", 0.2559, 0.1224, 0.638], ["O", "2a", 0.2834, 0.5132, 0.1929], ["O", "2a", 0.4429, 0.112, -0.002], ["O", "2a", 0.47, 0.1253, 0.3759], ["Cl", "2a", 0.0152, 0.755, 0.0048], ["Cl", "2a", 0.2871, 0.8781, 0.4425], ["Cl", "2a", 0.3754, 0.3817, 0.8332]], "relaxed_in": "r²SCAN", "starting_structure": "a measured one from the Crystallography Open Database"}, "values": {"infrared_active_lines": 87, "strongest_line_cm-1": 925, "its_intensity_km_per_mol": 982, "total_intensity_km_per_mol": 10031, "highest_polar_longitudinal_frequency_cm-1": 1087, "lines": [{"frequency_cm-1": 59, "symmetry": "A (∥ b)", "relative_intensity": 1, "raman_active": true, "kinetic_energy": "Pr 72%"}, {"frequency_cm-1": 67, "symmetry": "A (∥ b)", "relative_intensity": 0, "raman_active": true, "kinetic_energy": "Pr 76%"}, {"frequency_cm-1": 78, "symmetry": "A (∥ b)", "relative_intensity": 4, "raman_active": true, "kinetic_energy": "Pr 76%, O 15%"}, {"frequency_cm-1": 81, "symmetry": "B (⊥ b)", "relative_intensity": 3, "raman_active": true, "kinetic_energy": "Pr 80%"}, {"frequency_cm-1": 84, "symmetry": "B (⊥ b)", "relative_intensity": 0, "raman_active": true, "kinetic_energy": "Pr 77%"}, {"frequency_cm-1": 84, "symmetry": "A (∥ b)", "relative_intensity": 2, "raman_active": true, "kinetic_energy": "Pr 67%, Cl 21%"}, {"frequency_cm-1": 95, "symmetry": "A (∥ b)", "relative_intensity": 0, "raman_active": true, "kinetic_energy": "Pr 55%, Cl 32%"}, {"frequency_cm-1": 100, "symmetry": "B (⊥ b)", "relative_intensity": 5, "raman_active": true, "kinetic_energy": "Pr 57%, Cl 34%"}, {"frequency_cm-1": 105, "symmetry": "A (∥ b)", "relative_intensity": 5, "raman_active": true, "kinetic_energy": "Cl 79%"}, {"frequency_cm-1": 109, "symmetry": "A (∥ b)", "relative_intensity": 2, "raman_active": true, "kinetic_energy": "Pr 78%"}, {"frequency_cm-1": 111, "symmetry": "B (⊥ b)", "relative_intensity": 1, "raman_active": true, "kinetic_energy": "Pr 47%, Cl 47%"}, {"frequency_cm-1": 118, "symmetry": "B (⊥ b)", "relative_intensity": 11, "raman_active": true, "kinetic_energy": "Pr 59%, Cl 37%"}, {"frequency_cm-1": 119, "symmetry": "A (∥ b)", "relative_intensity": 5, "raman_active": true, "kinetic_energy": "Cl 45%, Pr 40%"}, {"frequency_cm-1": 126, "symmetry": "B (⊥ b)", "relative_intensity": 3, "raman_active": true, "kinetic_energy": "Pr 72%"}, {"frequency_cm-1": 128, "symmetry": "B (⊥ b)", "relative_intensity": 15, "raman_active": true, "kinetic_energy": "Pr 50%, Cl 41%"}, {"frequency_cm-1": 135, "symmetry": "A (∥ b)", "relative_intensity": 1, "raman_active": true, "kinetic_energy": "Pr 56%, Cl 37%"}, {"frequency_cm-1": 138, "symmetry": "A (∥ b)", "relative_intensity": 4, "raman_active": true, "kinetic_energy": "Cl 58%, Pr 35%"}, {"frequency_cm-1": 140, "symmetry": "B (⊥ b)", "relative_intensity": 19, "raman_active": true, "kinetic_energy": "Cl 58%, Pr 28%"}, {"frequency_cm-1": 149, "symmetry": "A (∥ b)", "relative_intensity": 0, "raman_active": true, "kinetic_energy": "Cl 43%, Pr 30%, O 23%"}, {"frequency_cm-1": 149, "symmetry": "B (⊥ b)", "relative_intensity": 3, "raman_active": true, "kinetic_energy": "Cl 62%, Pr 29%"}, {"frequency_cm-1": 156, "symmetry": "A (∥ b)", "relative_intensity": 3, "raman_active": true, "kinetic_energy": "Pr 44%, Cl 40%"}, {"frequency_cm-1": 158, "symmetry": "B (⊥ b)", "relative_intensity": 7, "raman_active": true, "kinetic_energy": "Pr 39%, O 36%, Cl 16%"}, {"frequency_cm-1": 161, "symmetry": "B (⊥ b)", "relative_intensity": 20, "raman_active": true, "kinetic_energy": "Cl 56%, Pr 32%"}, {"frequency_cm-1": 163, "symmetry": "A (∥ b)", "relative_intensity": 18, "raman_active": true, "kinetic_energy": "Cl 40%, Pr 36%, O 21%"}, {"frequency_cm-1": 171, "symmetry": "A (∥ b)", "relative_intensity": 2, "raman_active": true, "kinetic_energy": "O 46%, Pr 32%, Cl 17%"}, {"frequency_cm-1": 172, "symmetry": "B (⊥ b)", "relative_intensity": 15, "raman_active": true, "kinetic_energy": "Pr 50%, Cl 37%"}, {"frequency_cm-1": 175, "symmetry": "A (∥ b)", "relative_intensity": 2, "raman_active": true, "kinetic_energy": "Cl 57%, O 27%"}, {"frequency_cm-1": 180, "symmetry": "B (⊥ b)", "relative_intensity": 0, "raman_active": true, "kinetic_energy": "Cl 64%, O 24%"}, {"frequency_cm-1": 184, "symmetry": "B (⊥ b)", "relative_intensity": 4, "raman_active": true, "kinetic_energy": "O 53%, Pr 27%"}, {"frequency_cm-1": 185, "symmetry": "A (∥ b)", "relative_intensity": 0, "raman_active": true, "kinetic_energy": "Cl 60%, O 30%"}, {"frequency_cm-1": 188, "symmetry": "B (⊥ b)", "relative_intensity": 1, "raman_active": true, "kinetic_energy": "Cl 42%, O 37%"}, {"frequency_cm-1": 192, "symmetry": "A (∥ b)", "relative_intensity": 2, "raman_active": true, "kinetic_energy": "Cl 45%, O 33%, Pr 16%"}, {"frequency_cm-1": 195, "symmetry": "A (∥ b)", "relative_intensity": 0, "raman_active": true, "kinetic_energy": "Cl 53%, O 29%"}, {"frequency_cm-1": 198, "symmetry": "B (⊥ b)", "relative_intensity": 10, "raman_active": true, "kinetic_energy": "Cl 66%, Pr 25%"}, {"frequency_cm-1": 201, "symmetry": "A (∥ b)", "relative_intensity": 1, "raman_active": true, "kinetic_energy": "Cl 51%, O 33%"}, {"frequency_cm-1": 204, "symmetry": "B (⊥ b)", "relative_intensity": 0, "raman_active": true, "kinetic_energy": "Cl 60%, O 22%"}, {"frequency_cm-1": 205, "symmetry": "B (⊥ b)", "relative_intensity": 4, "raman_active": true, "kinetic_energy": "Cl 41%, O 39%"}, {"frequency_cm-1": 221, "symmetry": "A (∥ b)", "relative_intensity": 4, "raman_active": true, "kinetic_energy": "O 47%, Pr 25%, Cl 16%", "motion": "stretches Pr–O"}, {"frequency_cm-1": 224, "symmetry": "A (∥ b)", "relative_intensity": 0, "raman_active": true, "kinetic_energy": "Cl 62%, O 30%"}, {"frequency_cm-1": 225, "symmetry": "B (⊥ b)", "relative_intensity": 4, "raman_active": true, "kinetic_energy": "O 40%, Cl 37%"}, {"frequency_cm-1": 227, "symmetry": "B (⊥ b)", "relative_intensity": 45, "raman_active": true, "kinetic_energy": "O 65%, Pr 20%", "motion": "stretches Pr–O"}, {"frequency_cm-1": 239, "symmetry": "B (⊥ b)", "relative_intensity": 0, "raman_active": true, "kinetic_energy": "Cl 67%, O 26%"}, {"frequency_cm-1": 241, "symmetry": "A (∥ b)", "relative_intensity": 2, "raman_active": true, "kinetic_energy": "O 57%, Cl 18%"}, {"frequency_cm-1": 254, "symmetry": "B (⊥ b)", "relative_intensity": 13, "raman_active": true, "kinetic_energy": "O 65%, Cl 16%", "motion": "stretches Pr–O"}, {"frequency_cm-1": 261, "symmetry": "A (∥ b)", "relative_intensity": 2, "raman_active": true, "kinetic_energy": "O 54%, Cl 28%", "motion": "stretches Pr–O"}, {"frequency_cm-1": 270, "symmetry": "B (⊥ b)", "relative_intensity": 7, "raman_active": true, "kinetic_energy": "O 57%, Cl 28%"}, {"frequency_cm-1": 274, "symmetry": "A (∥ b)", "relative_intensity": 4, "raman_active": true, "kinetic_energy": "O 63%, Cl 28%"}, {"frequency_cm-1": 288, "symmetry": "A (∥ b)", "relative_intensity": 16, "raman_active": true, "kinetic_energy": "O 67%", "motion": "stretches Pr–O"}, {"frequency_cm-1": 292, "symmetry": "A (∥ b)", "relative_intensity": 17, "raman_active": true, "kinetic_energy": "O 76%", "motion": "stretches Pr–O"}, {"frequency_cm-1": 297, "symmetry": "B (⊥ b)", "relative_intensity": 2, "raman_active": true, "kinetic_energy": "O 72%, Si 17%", "motion": "stretches Pr–O"}, {"frequency_cm-1": 305, "symmetry": "B (⊥ b)", "relative_intensity": 7, "raman_active": true, "kinetic_energy": "O 76%, Si 17%", "motion": "stretches Pr–O"}, {"frequency_cm-1": 330, "symmetry": "B (⊥ b)", "relative_intensity": 1, "raman_active": true, "kinetic_energy": "O 84%", "motion": "bends Si₂O₇ groups"}, {"frequency_cm-1": 330, "symmetry": "A (∥ b)", "relative_intensity": 0, "raman_active": true, "kinetic_energy": "O 84%", "motion": "bends Si₂O₇ groups"}, {"frequency_cm-1": 346, "symmetry": "A (∥ b)", "relative_intensity": 1, "raman_active": true, "kinetic_energy": "O 86%", "motion": "bends Si₂O₇ groups"}, {"frequency_cm-1": 352, "symmetry": "B (⊥ b)", "relative_intensity": 1, "raman_active": true, "kinetic_energy": "O 87%", "motion": "bends Si₂O₇ groups"}, {"frequency_cm-1": 373, "symmetry": "B (⊥ b)", "relative_intensity": 2, "raman_active": true, "kinetic_energy": "O 87%", "motion": "bends Si₂O₇ groups"}, {"frequency_cm-1": 375, "symmetry": "A (∥ b)", "relative_intensity": 0, "raman_active": true, "kinetic_energy": "O 89%", "motion": "bends Si₂O₇ groups"}, {"frequency_cm-1": 418, "symmetry": "A (∥ b)", "relative_intensity": 0, "raman_active": true, "kinetic_energy": "O 96%", "motion": "bends Si₂O₇ groups"}, {"frequency_cm-1": 420, "symmetry": "B (⊥ b)", "relative_intensity": 5, "raman_active": true, "kinetic_energy": "O 96%", "motion": "bends Si₂O₇ groups"}, {"frequency_cm-1": 428, "symmetry": "A (∥ b)", "relative_intensity": 3, "raman_active": true, "kinetic_energy": "O 88%", "motion": "bends Si₂O₇ groups"}, {"frequency_cm-1": 430, "symmetry": "B (⊥ b)", "relative_intensity": 8, "raman_active": true, "kinetic_energy": "O 89%", "motion": "bends Si₂O₇ groups"}, {"frequency_cm-1": 460, "symmetry": "B (⊥ b)", "relative_intensity": 0, "raman_active": true, "kinetic_energy": "O 76%, Si 23%", "motion": "bends Si₂O₇ groups"}, {"frequency_cm-1": 464, "symmetry": "A (∥ b)", "relative_intensity": 0, "raman_active": true, "kinetic_energy": "O 73%, Si 25%", "motion": "bends Si₂O₇ groups"}, {"frequency_cm-1": 484, "symmetry": "A (∥ b)", "relative_intensity": 31, "raman_active": true, "kinetic_energy": "O 69%, Si 30%", "motion": "bends Si₂O₇ groups"}, {"frequency_cm-1": 497, "symmetry": "B (⊥ b)", "relative_intensity": 38, "raman_active": true, "kinetic_energy": "O 70%, Si 29%", "motion": "bends Si₂O₇ groups"}, {"frequency_cm-1": 504, "symmetry": "A (∥ b)", "relative_intensity": 0, "raman_active": true, "kinetic_energy": "O 73%, Si 26%", "motion": "bends Si₂O₇ groups"}, {"frequency_cm-1": 510, "symmetry": "B (⊥ b)", "relative_intensity": 53, "raman_active": true, "kinetic_energy": "O 77%, Si 22%", "motion": "bends Si₂O₇ groups"}, {"frequency_cm-1": 543, "symmetry": "A (∥ b)", "relative_intensity": 14, "raman_active": true, "kinetic_energy": "O 77%, Si 21%", "motion": "bends Si₂O₇ groups"}, {"frequency_cm-1": 546, "symmetry": "B (⊥ b)", "relative_intensity": 29, "raman_active": true, "kinetic_energy": "O 75%, Si 23%", "motion": "bends Si₂O₇ groups"}, {"frequency_cm-1": 550, "symmetry": "A (∥ b)", "relative_intensity": 4, "raman_active": true, "kinetic_energy": "O 77%, Si 22%", "motion": "bends Si₂O₇ groups"}, {"frequency_cm-1": 562, "symmetry": "B (⊥ b)", "relative_intensity": 12, "raman_active": true, "kinetic_energy": "O 81%, Si 17%", "motion": "bends Si₂O₇ groups"}, {"frequency_cm-1": 669, "symmetry": "B (⊥ b)", "relative_intensity": 1, "raman_active": true, "kinetic_energy": "Si 54%, O 46%", "motion": "stretches Si–O symmetrically"}, {"frequency_cm-1": 672, "symmetry": "A (∥ b)", "relative_intensity": 2, "raman_active": true, "kinetic_energy": "Si 54%, O 45%", "motion": "stretches Si–O symmetrically"}, {"frequency_cm-1": 846, "symmetry": "A (∥ b)", "relative_intensity": 12, "raman_active": true, "kinetic_energy": "O 82%, Si 18%", "motion": "stretches Si–O"}, {"frequency_cm-1": 850, "symmetry": "B (⊥ b)", "relative_intensity": 30, "raman_active": true, "kinetic_energy": "O 80%, Si 19%", "motion": "stretches Si–O"}, {"frequency_cm-1": 868, "symmetry": "A (∥ b)", "relative_intensity": 67, "raman_active": true, "kinetic_energy": "O 61%, Si 39%", "motion": "stretches Si–O antisymmetrically"}, {"frequency_cm-1": 884, "symmetry": "B (⊥ b)", "relative_intensity": 39, "raman_active": true, "kinetic_energy": "O 65%, Si 35%", "motion": "stretches Si–O antisymmetrically"}, {"frequency_cm-1": 895, "symmetry": "A (∥ b)", "relative_intensity": 8, "raman_active": true, "kinetic_energy": "O 65%, Si 35%", "motion": "stretches Si–O antisymmetrically"}, {"frequency_cm-1": 896, "symmetry": "B (⊥ b)", "relative_intensity": 17, "raman_active": true, "kinetic_energy": "O 64%, Si 36%", "motion": "stretches Si–O"}, {"frequency_cm-1": 923, "symmetry": "A (∥ b)", "relative_intensity": 2, "raman_active": true, "kinetic_energy": "O 64%, Si 36%", "motion": "stretches Si–O"}, {"frequency_cm-1": 925, "symmetry": "B (⊥ b)", "relative_intensity": 100, "raman_active": true, "kinetic_energy": "O 63%, Si 37%", "motion": "stretches Si–O"}, {"frequency_cm-1": 988, "symmetry": "A (∥ b)", "relative_intensity": 16, "raman_active": true, "kinetic_energy": "O 61%, Si 39%", "motion": "stretches Si–O antisymmetrically"}, {"frequency_cm-1": 989, "symmetry": "B (⊥ b)", "relative_intensity": 45, "raman_active": true, "kinetic_energy": "O 60%, Si 39%", "motion": "stretches Si–O antisymmetrically"}, {"frequency_cm-1": 997, "symmetry": "A (∥ b)", "relative_intensity": 67, "raman_active": true, "kinetic_energy": "O 62%, Si 38%", "motion": "stretches Si–O antisymmetrically"}, {"frequency_cm-1": 1029, "symmetry": "B (⊥ b)", "relative_intensity": 52, "raman_active": true, "kinetic_energy": "O 67%, Si 33%", "motion": "stretches Si–O antisymmetrically"}, {"frequency_cm-1": 1056, "symmetry": "A (∥ b)", "relative_intensity": 19, "raman_active": true, "kinetic_energy": "O 83%, Si 17%", "motion": "stretches Si–O antisymmetrically"}, {"frequency_cm-1": 1066, "symmetry": "B (⊥ b)", "relative_intensity": 44, "raman_active": true, "kinetic_energy": "O 78%, Si 22%", "motion": "stretches Si–O antisymmetrically"}]}, "ground_state": {"method": "r²SCAN", "program": "our DFT code", "energy_above_hull_meV_per_atom": 1, "magnetic_order_without_4f_moments": "none"}, "notes_on_the_results": {"notes": ["The Born charges, as means over directions and each element's atoms, are 4.07 for Pr, 3.30 for Si, −2.12 for O and −1.31 for Cl. A line's dipole needn't follow from the mean Born charges, since their principal values run from −3.21 to −1.22 for O and from −1.77 to −0.77 for Cl."]}, "run_times": {"this_property": ["Our DFT code, r²SCAN DFPT Γ-point phonons, permittivity and Born charges with their ground state (30 atoms, 24 k-points, 96-point k-mesh for the field's response in a reduced basis): 38 min on 16 vCPUs (Intel Xeon)."]}}